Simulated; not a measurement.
{"formula": "La(OH)2I", "space_group": "P2_1/m", "property": "Bader charges", "method": {"name": "r²SCAN, with Bader's analysis of the density", "program": "our DFT code", "known_error": "In our tests on over 100 crystals, our DFT code's and VASP's mean charges of an element differed by 0.01 e in the median, and by about 0.3 e at most, in perchlorates, where our DFT code's match a calculation with all the electrons."}, "notes": ["A Bader charge is not an oxidation state: in a salt it's usually smaller, and in an alloy it also counts how the atoms share the space.", "Our own script averages the atoms' charges, and gives any maximum of the density on a bond between two like atoms of a non-metal or metalloid to those atoms.", "The values leave out spin–orbit coupling.", "The remaining notes are on the crystal's structure and ground state.", "The gap in r²SCAN is typically 20 to 30% too narrow, by our tests.", "With spin–orbit coupling a gap in r²SCAN is usually too narrow, so it needn't be nearer the real one than the gap without."], "values": {"mean_charges_e": {"La": 2.2, "O": -1.32, "H": 0.57, "I": -0.69}, "mean_basin_volumes_Å3": {"La": 19.3, "O": 14.6, "H": 2.6, "I": 41.1}}, "structure": {"cell": {"a": 6.574, "b": 4.114, "c": 7.638, "beta": 113.27}, "sites": [["La", "2e", 0.1961, 0.25, 0.3904], ["O", "2e", 0.0637, 0.25, 0.6492], ["O", "2e", 0.6036, 0.25, 0.4341], ["H", "2e", 0.1772, 0.25, 0.7774], ["H", "2e", 0.5992, 0.25, 0.3059], ["I", "2e", 0.7233, 0.25, 0.936]], "relaxed_in": "r²SCAN", "starting_structure": "a calculated one, made by putting other elements into a structure from the Materials Project or the Crystallography Open Database and relaxing it with the learned potential PET-OMat"}, "ground_state": {"method": "r²SCAN", "program": "our DFT code", "energy_above_hull_meV_per_atom": 0, "magnetic_order": "none"}, "run_times": {"this_property": ["Our DFT code, r²SCAN single point with Bader charges (12 atoms, 200 k-points): 36 s on 4 vCPUs (Intel Xeon)."]}}